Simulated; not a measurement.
{"formula": "Sr3In2N4", "space_group": "C2/c", "property": "orbital make-up of the electronic states", "method": {"name": "r²SCAN, with Löwdin's projections of the states", "program": "our DFT code", "known_error": "In our tests on 61 crystals, our DFT code and VASP agreed within 0.05 eV on a centre and 1 point on a share nine times in ten, but another choice of orbitals often changes a share by 10 to 60% of itself, and typically moves a centre by 0.1 eV, or by 0.3 for an early metal's d and 0.7 for a metal's p."}, "notes": ["Our DFT code projects the states on free atoms' orbitals, made orthogonal by Löwdin's method, and our own script averages over energy, so counts and shares are approximate.", "A shell's centre is the mean energy of the middle 80% of its filled states, over all its element's atoms, and its marks are the means around their 10% and 90% points. Its count includes its share of the bonds, so a formally empty shell has one too.", "Energies are from the valence-band top, and states are counted down to −12 eV, or −17 for In 5s. A shell may have gaps between its marks, so its centre is a mean and needn't be a level. Weight in a distant band can pull a mark far out, and the centre too.", "The shares of the highest filled and the lowest empty state are means over any states that are degenerate with them. Those within 0.3 eV can differ, since a flatter band nearby can outweigh that state.", "The empty d shell of Sr is projected on for the shares, and not for the counts.", "The d shell of Sr is wide enough to take in part of the neighbours' states, so its weight in the filled states can be too high.", "These states are calculated without spin–orbit coupling, which would split In 5p.", "The remaining notes are on the crystal's structure and ground state.", "The gap in r²SCAN is typically 20 to 30% too narrow, by our tests."], "caution": "Some of these results are doubtful; see the notes after them.", "structure": {"cell": {"a": 11.507, "b": 9.126, "c": 6.096, "beta": 90.76}, "sites": [["Sr", "4e", 0, 0.1042, 0.25], ["Sr", "8f", 0.1141, 0.3634, 0.5511], ["In", "8f", 0.2037, 0.1189, 0.8994], ["N", "8f", 0.1134, 0.3277, 0.0128], ["N", "8f", 0.1555, 0.0862, 0.5574]], "relaxed_in": "r²SCAN", "starting_structure": "a calculated one from the Alexandria database"}, "values": {"filled_shells": {"In 5s": {"electrons_per_atom": 0.9, "centre_eV": -5.76, "lower_mark_eV": -13.3, "upper_mark_eV": -3.6}, "In 5p": {"electrons_per_atom": 1.3, "centre_eV": -3.44, "lower_mark_eV": -11.7, "upper_mark_eV": -1.3}, "N 2p": {"electrons_per_atom": 4.5, "centre_eV": -1.49, "lower_mark_eV": -3.7, "upper_mark_eV": -0.5}}, "shares_within_0.3_eV_of_the_valence_band_top_percent": {"N 2p": 90, "Sr 4d": 5, "In 5p": 1, "the rest": 5}, "shares_within_0.3_eV_of_the_conduction_band_bottom_percent": {"N 2p": 21, "In 5s": 10, "Sr 4d": 2, "In 5p": 1, "the rest": 66}, "shares_of_the_highest_filled_state_percent": {"N 2p": 94, "Sr 4d": 2, "the rest": 4}, "shares_of_the_lowest_empty_state_percent": {"N 2p": 14, "In 5s": 10, "Sr 4d": 2, "the rest": 74}}, "ground_state": {"method": "r²SCAN", "program": "our DFT code", "energy_above_hull_meV_per_atom": 110, "magnetic_order": "none"}, "notes_on_the_results": {"notes": ["What a shell has below the lowest energy that is counted, as in the 2s bands of N, O and F, is left out, so its count can be short. That limit may run through a band here, so the marks and centres of In 5p may depend on it.", "The rest of the states lies in shells that aren't named, such as most elements' outer s, or in no orbital, as between the atoms. At the conduction-band bottom it is so large that the named shells are a poor description. Most metals' empty p shells aren't projected on, so their neighbours' counts and shares take in part of that weight.", "The remaining notes are on the crystal's structure and ground state.", "Learned potentials relaxed some other structures of this formula and put them higher, and DFT didn't calculate them, so one may still be lower."]}, "run_times": {"this_property": ["Our DFT code, r²SCAN single point with density of states, 2 runs (18 atoms, 4×4×4 k-mesh, 576-point k-mesh for the density of states): 64 to 74 s each on 16 vCPUs (Intel Xeon).", "Of these, the runs added for the analysis of the shells (methods run: r²SCAN) used 20 vCPU-minutes.", "Of these, the runs added for the analysis of the band edges (methods run: r²SCAN) used 17 vCPU-minutes.", "A calculation may also rest on runs that weren't added for it."]}}